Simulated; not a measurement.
{"formula": "Hf3ZrAs4", "space_group": "P3m1", "property": "plasma frequency and Fermi velocity", "method": {"name": "r²SCAN", "program": "The DFT code and BoltzTraP2 26.3.1", "known_error": "In our tests on 28 metals, its plasma frequencies missed the measured ones by 13% in the median and were mostly too high, most of all in the magnets Fe and FeSn, at 1.7 and 2.6 times the measured."}, "notes": ["BoltzTraP2 interpolated the bands from 3080 irreducible k-points. The sums over the Fermi surface are at 300 K, without spin–orbit coupling. The plasma frequency is Drude's, unscreened. All electrons are taken to have one mean free path λ, which isn't calculated. Correlations that make electrons heavier are left out."], "structure": {"cell": {"a": 3.803, "c": 12.74}, "sites": [["Hf", "1a", 0, 0, 0], ["Hf", "1a", 0, 0, 0.2643], ["Hf", "1b", "1/3", "2/3", 0.498], ["Zr", "1b", "1/3", "2/3", 0.7654], ["As", "1a", 0, 0, 0.629], ["As", "1b", "1/3", "2/3", 0.1326], ["As", "1c", "2/3", "1/3", 0.3811], ["As", "1c", "2/3", "1/3", 0.8849]], "relaxed_in": "r²SCAN", "starting_structure": "a calculated one from the Open Quantum Materials Database"}, "values": {"plasma_frequency_eV": 3.0, "rms_fermi_velocity_1e5_m_per_s": 4.66, "resistivity_times_mean_free_path_1e-16_ohm_m2": 27.8, "lowest_plasma_frequency_eV": 2.28, "highest_plasma_frequency_eV": 3.31, "resistivity_times_mean_free_path_along_best_axis_1e-16_ohm_m2": 23.7, "resistivity_times_mean_free_path_along_worst_axis_1e-16_ohm_m2": 42.1}, "ground_state": {"method": "r²SCAN", "program": "dft", "energy_above_hull_meV_per_atom": 0, "magnetic_order": "none"}, "notes_on_the_results": {"notes": ["The plasma frequency is 3.31 eV in the ab plane and 2.28 along c, with a root mean square of 3.00. On their own k-mesh, these sums have 0.32 states per eV and atom at the Fermi level.", "The resistivity times λ is 23.7 × 10⁻¹⁶ Ω m² in the ab plane and 42.1 along c, with a harmonic mean of 27.8."]}, "run_times": {"this_property": ["r²SCAN single point with band energies (8 atoms, 300 k-points, bands at 69 k-points): 23 s on 4 vCPUs (AMD EPYC).", "r²SCAN single point with band energies, 9 runs (8 atoms, 300 k-points): from 14 s (bands at 180 k-points) to 56 s (bands at 1,540 k-points) on 16 vCPUs (AMD EPYC), summing to 5.1 min.", "BoltzTraP2, band interpolation and Boltzmann transport, 5 runs (8 atoms, 7 bands): from 4 s (69 irreducible k-points) to 50 s (3,080 irreducible k-points) on 4 vCPUs (AMD EPYC), summing to 72 s.", "Together these used 88 vCPU-minutes."]}}